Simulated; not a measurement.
{"formula": "Fr4AuBr3", "space_group": "Cmmm", "property": "refractive index and optical absorption", "method": {"name": "r²SCAN+rVV10 by independent particles, moved to HSE06's gap, without excitons, local fields, phonons or spin–orbit coupling", "program": "dft", "known_error": "In our tests on 54 crystals with direct gaps over 1.2 eV, it missed the refractive index measured below the gap by 3% on average, while Abbe numbers were about a quarter too high, and absorption near the edge was often only half the measured."}, "notes": ["If p, d or f levels of Au form a band edge, spin–orbit coupling mixes them, which can shrink the spread between polarisations.", "The onsets share the error of HSE06's gap. In our tests on 150 semiconductors to which it gave 1 to 4 eV, HSE06 missed the measured gap by 0.3 eV on average, and was up to about 1 eV too narrow in ionic ones.", "Coordinates of k are in the reciprocal axes of the conventional cell.", "The remaining notes are on the crystal's structure and ground state.", "Nearly all the compounds of Fr from which the hull is built are copies of like elements' compounds, so a missing competing phase is likelier than usual.", "In our tests on compounds of Rh, Ir, Pd, Pt or Au with oxygen or a halogen, the gap in r²SCAN+rVV10 was typically 30 to 50% narrower than HSE06's, which may itself be too wide."], "caution": "Some of these results are doubtful; see the notes after them.", "values": {"refractive_index_at_long_wavelengths": 1.79, "electronic_permittivity": 3.21, "refractive_index_at_589_nm": 1.85, "birefringence_at_long_wavelengths": 0.001, "birefringence_at_589_nm": 0.003, "abbe_number": 17, "onset_of_direct_absorption_at_1_per_μm_eV": 3.86, "onset_above_band_gap_eV": 0.22, "onset_of_direct_absorption_at_10_per_μm_eV": 3.99, "direct_absorption_at_589_nm_per_μm": 0, "efficiency_of_an_ideal_solar_cell_0.5_μm_thick_by_direct_absorption_percent": 0.1}, "structure": {"cell": {"a": 10.393, "b": 14.666, "c": 5.178}, "sites": [["Fr", "4g", 0.2521, 0, 0], ["Fr", "4j", 0, 0.2516, 0.5], ["Au", "2c", 0.5, 0, 0.5], ["Br", "2d", 0, 0, 0.5], ["Br", "4e", 0.25, 0.25, 0]], "relaxed_in": "r²SCAN+rVV10", "starting_structure": "a guess, made by putting other elements into another crystal's structure, with its cell estimated from like compounds, by learned potentials and a fit to DFT's volumes"}, "ground_state": {"method": "r²SCAN+rVV10", "program": "dft", "energy_above_hull_meV_per_atom": 70, "magnetic_order": "none"}, "notes_on_the_results": {"notes": ["Every transition is moved up by 0.33 eV, which makes the least direct gap 3.85 eV, as in HSE06. The band gap in HSE06 is 3.64 eV, and without phonons nothing is absorbed between the two.", "The transition across r²SCAN+rVV10's least direct gap, at the zone-boundary point k = (0.5, 0.5, 0), is allowed: its Kane energy 2|p|²/m is 2.45 eV, as a mean over polarisations (6.0 along a, 1.4 along b and 0.00 along c).", "Some polarisation reaches 1 per μm at 3.85 eV, and at 3.95 eV all of them do, a spread of 0.10 eV. By axis, it is first reached at 3.85 eV along a, 3.88 eV along b and 3.95 eV along c.", "Up to 11 eV, the mean ε₂, smoothed by 0.1 eV, has peaks of 3.2 at 4.6 eV, 2.4 at 5.6 eV, 2.2 at 8.1 eV and 2.8 at 10.4 eV.", "Spin–orbit coupling, which is left out, narrows the least direct gap by 0.08 eV, and may move the onsets by as much."]}, "run_times": {"this_property": ["HSE06 single point (8 atoms, 16 k-points): 22 s on 16 vCPUs (Intel Xeon).", "r²SCAN+rVV10 single point with independent-particle optics, 2 runs (8 atoms, 54 k-points): 66 s (1 k-point for the optics, 29 empty bands) and 9.6 min (65 empty bands, k·p interpolation between the k-points) on 4 vCPUs (Intel Xeon).", "Together these used 49 vCPU-minutes."]}}